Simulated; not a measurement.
{"formula": "Na2TlCrBr6", "space_group": "R3", "property": "magnetocrystalline anisotropy and orbital moments", "method": {"name": "r²SCAN with spin–orbit coupling, in the projected form, by second variation", "program": "dft", "known_error": "On insulators with first-row d³ or high-spin d⁵ ions in our tests, it missed the measured anisotropy by up to 0.35 meV per magnetic atom. On eight of those in the DFT code, second variation missed by up to 0.13 meV, which was half of that crystal's measured value, and gave the wrong sign for one with a tiny anisotropy. r²SCAN has no unique form for spins that can tilt. On 60 random magnets with small cells, in the DFT code but with older PAW data and coarser k-meshes, the spin–orbit part in its multicollinear form, which we trust less, differed from the projected form's by a median of 21%, and had the other sign for 6. In the projected form, second variation came within 10% of self-consistent runs for 56 of the 58 of those that had both."}, "notes": ["These values belong to the calculated collinear order, which may well not be the real one, and another order would have others.", "With so heavy an element, second variation can be a third off a self-consistent result.", "The anisotropy is for 0 K, and includes the dipolar energy. We haven't tested the orbital moments against measurements.", "An element's sites are numbered as they come in the structure.", "The remaining notes are on the crystal's structure and ground state.", "In our tests on five chlorides and bromides, the gap in r²SCAN with a U was up to 1.5 eV too narrow.", "r²SCAN+U+rVV10 can choose the wrong magnetic order, or give one to a crystal that really has none."], "caution": "Some of these results are doubtful; see the notes after them.", "structure": {"cell": {"a": 7.2, "c": 19.744}, "sites": [["Na", "3a", 0, 0, 0], ["Na", "3a", 0, 0, 0.4779], ["Tl", "3a", 0, 0, 0.1853], ["Cr", "3a", 0, 0, 0.6685], ["Br", "9b", -0.0025, 0.2896, 0.7411], ["Br", "9b", 0.0325, 0.7368, 0.5912]], "relaxed_in": "r²SCAN+U+rVV10 (U = 1 eV on Cr)", "starting_structure": "a calculated one from the Alexandria database"}, "values": {"anisotropy_constant_MJ_per_m3": -0.01, "anisotropy_energy_meV_per_magnetic_atom": -0.019, "easy_plane_at_right_angles_to": "c", "direction_is_clear_of_the_known_error": false, "spin_magnetisation_T": 0.12, "orbital_moments_μB": {"spins along c": {"Cr": 0.011, "Br1": 0.003, "Br2": 0.003}, "spins along a": {"Cr": 0.012, "Br1": 0.002, "Br2": 0.003}}}, "ground_state": {"method": "r²SCAN+U+rVV10", "program": "dft", "energy_above_hull_meV_per_atom": 63, "magnetic_order": "ferromagnetic", "kind_of_order_is_decided_in_this_method": false}, "notes_on_the_results": {"notes": ["Spin–orbit coupling is added to the collinear state by second variation. In r²SCAN the spin moments within atomic spheres are Cr 2.86 μB. This calculation leaves out the U, so its moments and gap differ from the ground state's. Without spin–orbit coupling, and on a rough k-mesh, the gap is about 1.9 eV.", "The spins come out lying in the plane at right angles to c. Along c they cost 0.0191 meV per magnetic atom more, so K = −0.0103 MJ/m³. K is less than semilocal functionals usually miss by in an insulator, so which direction is easier isn't settled.", "In meV per magnetic atom, the energy along a less that along c is made of −0.0180 from spin–orbit coupling in second variation and −0.0010 from the dipolar fields between the atoms (without a sample's shape). Half the change in each element's spin–orbit energy is Na +0.0000, Tl −0.0039, Cr +0.0016, Br −0.0156. That splits what two elements cause together equally between them, and would add up to the first part if second order were exact.", "Orbital moments are means over a site's atoms, projected on orthogonalised (Löwdin) atomic orbitals, in second variation, and positive where parallel to the atom's spin.", "The anisotropy field 2|K|/M would be 0.219 T, but no field, magnetic hardness or energy product is given as a value, since K's sign isn't settled.", "The dipolar part is summed over the spin density of the run without spin–orbit coupling. It leaves out each atom's field on itself, taking an atom to be all the points that lie nearest to it. With touching spheres as the atoms, it would be −0.0012 meV per magnetic atom, in place of −0.0010.", "In its projected form, r²SCAN sees the spin density only along the direction that is being tested, so a tilt of the spins away from that direction has no exchange field.", "The finest k-mesh has 400 points, with a smearing of 0.05 eV. The directions are compared by their free energies at that smearing. The PAW data and the cutoff, of 528 eV, are the defaults of the DFT code.", "The remaining notes are on the crystal's structure and ground state.", "The magnetic order is undecided, since the lowest states are too close to rank with confidence. The spins lie 7.2 Å or more apart and hardly couple, so they would be paramagnetic at all but the lowest temperatures.", "The gap depends on the order: in r²SCAN+U+rVV10 and on the same k-points, another state, with opposed spins and no net moment, has a gap that is 0.14 eV wider."]}, "run_times": {"this_property": ["r²SCAN single point (10 atoms, 50 k-points, spin-polarised): 31 s on 4 vCPUs (Intel Xeon).", "NumPy and SciPy, dipolar sum over the spin density: 16 s on 4 vCPUs (Intel Xeon).", "r²SCAN single point with force-theorem magnetic anisotropy, continued from the converged state, 2 runs (10 atoms, 50 k-points, spin-polarised): 63 s and 3.3 min (400-point k-mesh for the non-self-consistent bands) on 4 vCPUs (Intel Xeon).", "Together these used 20 vCPU-minutes."]}}